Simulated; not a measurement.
{"formula": "BiAuIn4Se8", "space_group": "R3m", "property": "relaxed structure and formation energy", "method": {"name": "r²SCAN+rVV10", "program": "dft"}, "notes": ["A learned potential took the relaxation's first steps, and DFT finished it. No distortion of lower symmetry was looked for, except any that an order of spins or orbitals brings, so the crystal may be unstable against one.", "The values with spin–orbit coupling rest on a further run, with no atom moved. All the others leave it out. In our tests on four compounds of Pb, formation energies lay 0.12 eV per atom below measured enthalpies on average without the coupling, and 0.03 below with it.", "The hull is built from a list of measured and predicted phases of these elements, in the same method. Most of those were relaxed by a learned potential and then loosely by DFT, which in a few left the potential's cell as it was.", "In our tests the cohesive energies of 22 transition metals missed by 0.4 eV per atom on average, and a compound carries its elements' errors in proportion.", "Without spin–orbit coupling, which lowers free atoms of Tl, Pb, Bi and Po, the cohesive energy is too high.", "A label such as In1 counts that element's sites, in the structure's order.", "Our list of phases has no other structure of this formula, so none was compared.", "Its two gaps alone don't show whether spin–orbit coupling has inverted the bands.", "Without spin–orbit coupling, the gap in r²SCAN+rVV10 of a compound of Pb, Bi or Po can be far wider than the real one, as it is in PbTe and Bi₂Te₃."], "caution": "Some of these results are doubtful; see the notes after them.", "structure": {"cell": {"a": 8.104, "c": 19.888}, "sites": [["Bi", "3a", 0, 0, 0], ["Au", "3a", 0, 0, 0.3638], ["In", "3a", 0, 0, 0.6175], ["In", "9b", 0.1736, 0.8264, 0.8255], ["Se", "3a", 0, 0, 0.2366], ["Se", "3a", 0, 0, 0.7522], ["Se", "9b", 0.1636, 0.8364, 0.0836], ["Se", "9b", 0.1732, 0.8268, 0.5693]], "relaxed_in": "r²SCAN+rVV10", "before_relaxation": {"source": "a calculated one from the Alexandria database", "space_group": "R3m", "cell": {"a": 8.247, "c": 20.117}, "sites": [["Bi", "3a", 0, 0, 0], ["Au", "3a", 0, 0, 0.3663], ["In", "3a", 0, 0, 0.6179], ["In", "9b", 0.1743, 0.8257, 0.826], ["Se", "3a", 0, 0, 0.2377], ["Se", "3a", 0, 0, 0.7536], ["Se", "9b", 0.1627, 0.8373, 0.084], ["Se", "9b", 0.1738, 0.8262, 0.5699]]}}, "values": {"formation_energy_eV_per_atom": -0.52, "energy_above_hull_meV_per_atom": 46, "cohesive_energy_eV_per_atom": 3.27, "band_gap_eV": 0.16, "gap_is_direct": false, "least_direct_gap_eV": 0.37, "density_g_per_cm3": 6.59, "volume_Å3_per_atom": 26.93, "magnetic_order": "none", "formation_energy_with_spin_orbit_eV_per_atom": -0.496, "band_gap_with_spin_orbit_eV": 0.1, "least_direct_gap_with_spin_orbit_eV": 0.3, "dimensions_of_bonding": 3, "is_polar": true, "nearest_neighbours_Å": {"Au–Se": 2.53, "In–Se": 2.61, "Bi–Se": 2.84}, "neighbours": {"Bi": "6 Se (3 at 2.84 and 3 at 2.97 Å) [BiSe₆ octahedron, angles 82 to 94°]", "Au": "4 Se (1 at 2.53 and 3 at 2.61 Å) [AuSe₄ tetrahedron, angles 105 to 114°]", "In1": "4 Se (3 at 2.61 and 1 at 2.68 Å) [InSe₄ tetrahedron]", "In2": "6 Se (3 at 2.72, 2 at 2.81 and 1 at 2.84 Å) [InSe₆ octahedron, angles 83 to 94°]", "Se1": "1 Au at 2.53 Å and 3 In at 2.72 Å", "Se2": "4 In (1 at 2.68 and 3 at 2.84 Å)", "Se3": "1 Au at 2.61 Å, 2 In at 2.72 Å and 1 Bi at 2.84 Å", "Se4": "3 In (1 at 2.61 and 2 at 2.81 Å) and 1 Bi at 2.97 Å"}, "shortest_distances_of_other_pairs_Å": {"Bi–In": 3.87, "In–In": 3.88}, "lowest_mixture_of_other_formulas": [{"formula": "In2Se3", "space_group": "I4_1/amd", "share_of_atoms": 0.714, "formation_energy_eV_per_atom": -0.674, "structure_is_by_analogy": true}, {"formula": "Bi2Se3", "space_group": "R-3m", "share_of_atoms": 0.179, "formation_energy_eV_per_atom": -0.439, "structure_is_from": "the Materials Project"}, {"formula": "AuSe", "space_group": "C2/m", "share_of_atoms": 0.071, "formation_energy_eV_per_atom": -0.088, "structure_is_from": "the Materials Project"}, {"formula": "Au", "share_of_atoms": 0.036}], "energy_above_that_mixture_meV_per_atom": 46}, "notes_on_the_results": {"notes": ["With a gap as narrow as this crystal's, r²SCAN+rVV10 can put the wrong valley lowest, as it does in Ge.", "Through its 6 Se, Bi shares edges with 6 In, and corners with 3 Au and 3 In. Through its 4 Se, Au shares corners with 3 Bi and 9 In. Through its 4 Se, In1 shares corners with 3 Bi and 9 In (In–Se–In 121 to 123°). Through its 6 Se, In2 shares edges with 2 Bi and 4 In, and corners with 3 Au and 3 In (In–Se–In 121 to 123°).", "The formation energy is relative to rhombohedral Bi, fcc Au, fcc In and trigonal Se.", "No moments survive from a start with parallel spins.", "The band gap is indirect, from a point near k = (0.09, 0.46, 1) to a point near k = (0, 0, 0.31). The least direct gap lies at a point near k = (0, 0.04, 0.27). Here k is in the reciprocal axes of the conventional cell."], "on_the_method": {"known_error": "On compounds with a large volume per atom in our tests, it missed measured formation enthalpies by 0.06 eV per atom and volumes by 1.7% on average. Its competing phases and elements may have used any of our builds. Put on one zero, their energies agreed within 0.13 meV per atom in nine of ten, but about one magnetic run in fifty ended in another state."}}, "run_times": {"relaxation_and_ground_state": ["The learned potential PET-MAD, first guess at the structure, which DFT may not use (14 atoms): 11 s on 4 vCPUs (AMD EPYC).", "r²SCAN+rVV10 single point, 6 runs (14 atoms): from 11 s (3×3×3 k-mesh, light settings) to 32 s (128 k-points) on 4 vCPUs (AMD EPYC), summing to 2.0 min.", "r²SCAN+rVV10 relaxation (14 atoms, 4×4×4 k-mesh, 8 steps): 21 s on 16 vCPUs (AMD EPYC).", "r²SCAN+rVV10 single point with band energies, 3 runs (14 atoms, 4×4×4 k-mesh): from 11 s (bands at 22 k-points) to 16 s (bands at 61 k-points) on 16 vCPUs (AMD EPYC), summing to 42 s.", "r²SCAN+rVV10 single point with band energies (14 atoms, 4×4×4 k-mesh, bands at 10 k-points): 23 s on 4 vCPUs (AMD EPYC).", "r²SCAN+rVV10+SOC single point with band energies, 2 runs (14 atoms, 3×3×3 k-mesh): 22 s (bands at 12 k-points) and 23 s (with a search for the band edges over many further k-points) on 16 vCPUs (AMD EPYC).", "Together these used 39 vCPU-minutes."]}}